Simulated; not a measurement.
{"formula": "SrRhGe3", "space_group": "I4mm", "property": "orbital make-up of the electronic states", "method": {"name": "r²SCAN, with Löwdin's projections of the states", "program": "our DFT code", "known_error": "In our tests on 61 crystals, our DFT code and VASP agreed within 0.05 eV on a centre and 1 point on a share nine times in ten, but another choice of orbitals often changes a share by 10 to 60% of itself, and typically moves a centre by 0.1 eV, or by 0.3 for an early metal's d and 0.7 for a metal's p."}, "notes": ["Our DFT code projects the states on free atoms' orbitals, made orthogonal by Löwdin's method, and our own script averages over energy, so counts and shares are approximate.", "A shell's centre is the mean energy of the middle 80% of its filled states, over all its element's atoms, and its marks are the means around their 10% and 90% points. Its count includes its share of the bonds, so a formally empty shell has one too.", "Energies are from the Fermi level, and states are counted down to −12 eV, or −17 for Ge 4s and Ge 4p. A shell may have gaps between its marks, so its centre is a mean and needn't be a level. Weight in a distant band can pull a mark far out, and the centre too.", "Densities of states are of both spins, and are converged to about 5%, except beside narrow peaks and in dips. Those at the Fermi level are averaged over about 0.1 eV, so beside a steep edge they take in its tail.", "The rest of the states lies in shells that aren't named, such as most elements' outer s, or in no orbital, as between the atoms. Most metals' empty p shells aren't projected on, so their neighbours' counts and shares take in part of that weight.", "The empty d shell of Sr is projected on for the shares, and not for the counts.", "The d shell of Sr is wide enough to take in part of the neighbours' states, so its weight at the Fermi level can be too high."], "structure": {"cell": {"a": 4.454, "c": 10.133}, "sites": [["Sr", "2a", 0, 0, 0], ["Rh", "2a", 0, 0, 0.3509], ["Ge", "2a", 0, 0, 0.5904], ["Ge", "4b", 0, 0.5, 0.2467]], "relaxed_in": "r²SCAN", "starting_structure": "a calculated one from the Open Quantum Materials Database"}, "values": {"filled_shells": {"Rh 4d": {"electrons_per_atom": 8.5, "centre_eV": -2.79, "lower_mark_eV": -4.7, "upper_mark_eV": -1.1}, "Ge 4s": {"electrons_per_atom": 1.5, "centre_eV": -8.33, "lower_mark_eV": -11.1, "upper_mark_eV": -3.0}, "Ge 4p": {"electrons_per_atom": 2.8, "centre_eV": -3.12, "lower_mark_eV": -7.6, "upper_mark_eV": -0.7}}, "states_at_the_fermi_level_per_eV_per_atom": 0.33, "mean_states_per_eV_per_atom_in_ranges_from_the_fermi_level": {"−1.5 to 0 eV": 0.51, "−0.3 to 0 eV": 0.35, "0 to 0.3 eV": 0.32, "0 to 1.5 eV": 0.29}, "shares_at_the_fermi_level_percent": {"Ge 4p": 49, "Rh 4d": 23, "Sr 4d": 13, "Ge 4s": 8, "the rest": 6}, "states_at_the_fermi_level_per_eV_per_atom_of_its_element": {"Sr 4d": 0.22, "Rh 4d": 0.39, "Ge 4s": 0.045, "Ge 4p": 0.27}}, "ground_state": {"method": "r²SCAN", "program": "our DFT code", "energy_above_hull_meV_per_atom": 0, "magnetic_order": "none"}, "notes_on_the_results": {"notes": ["Within 1.5 eV of the Fermi level the density of states, per eV and atom and averaged over about 0.1 eV, is highest (0.61) at −0.85 eV. Within 1.5 eV of the Fermi level it is lowest (0.15) at the upper end of that range."]}, "run_times": {"this_property": ["Our DFT code, r²SCAN single point with density of states, 2 runs (5 atoms, 9×9×9 k-mesh, 16×16×16 k-mesh for the density of states): 29 to 72 s each on 4 vCPUs.", "Of these, the runs added for the analysis of the shells used 4.8 vCPU-minutes.", "Of these, the runs added for the analysis of the Fermi level used 1.9 vCPU-minutes."]}}